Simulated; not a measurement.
{"formula": "NaDyO2", "space_group": "I4_1/amd", "property": "relaxed structure and formation energy", "method": {"name": "r²SCAN", "program": "our DFT code", "known_error": "On compounds of trivalent lanthanides with 4f in the core in our tests, it missed measured volumes by 1.5% and five formation enthalpies by 0.1 eV per atom on average. Its competing phases and elements may have used any of our builds. Put on one zero, their energies agreed within 0.13 meV per atom in nine of ten, but about one magnetic run in fifty ended in another state."}, "notes": ["A learned potential took the relaxation's first steps, and DFT finished it. No distortion of lower symmetry was looked for, except any that an order of spins or orbitals brings, so the crystal may be unstable against one.", "The hull is built from a list of measured and predicted phases of these elements, in the same method. Most of those were relaxed by a learned potential and then loosely by DFT, which in a few left the potential's cell as it was.", "The formation energy is relative to bcc Na, hcp Dy (taken without spin, though weak 5d moments would lower that metal by about 20 meV per atom in r²SCAN with 4f frozen) and O₂ molecules.", "The relaxed crystal is itself among the listed phases, one from the Materials Project.", "Dy is calculated as trivalent, with its 4f electrons held in the core, so their moment and levels are left out. Its PAW file is pslibrary's, regenerated with an added f projector that was set by agreement with VASP.", "Holding 4f in the core leaves false steps in formation energy from one lanthanide to the next. In our tests against measurement, and relative to La₂O₃, the sesquioxides in plain r²SCAN are bound too weakly by 0.4 eV for each Pr, 0.25 for Nd and 0.1 for Sm, and too strongly by up to 0.1 for Tb to Er and 0.2 for Tm. Gd's and Lu's, with 4f in the valence, are 0.15 and 0.2 too weak on that scale. The steps are smaller in alloys. The energy above the hull mostly cancels these steps. A frozen 4f shell overstates the lanthanides' contraction. In our r²SCAN tests against measured cells, insulators' volumes were typically 2% too large with Pr or Nd and 1 to 2% too small with Dy to Tm, against 0.5% too large with Y, La or Lu.", "The gap in r²SCAN is usually too narrow, but the 4f levels that are left out, above all Pr's and Tb's, can really lie inside a wide gap, and make the real one narrower still."], "caution": "Some of these results are doubtful; see the notes after them.", "structure": {"origin_choice": 2, "cell": {"a": 4.588, "c": 10.255}, "sites": [["Na", "4a", 0, 0.75, 0.125], ["Dy", "4b", 0, 0.25, 0.375], ["O", "8e", 0, 0.25, 0.1527]], "relaxed_in": "r²SCAN", "before_relaxation": {"source": "a calculated one from the Materials Project", "space_group": "I4_1/amd", "origin_choice": 2, "cell": {"a": 4.585, "c": 10.252}, "sites": [["Na", "4a", 0, 0.75, 0.125], ["Dy", "4b", 0, 0.25, 0.375], ["O", "8e", 0, 0.25, 0.1527]]}}, "values": {"formation_energy_eV_per_atom": -3.073, "energy_above_hull_meV_per_atom": 0, "band_gap_eV": 4.84, "gap_is_direct": true, "least_direct_gap_eV": 4.84, "density_g_per_cm3": 6.69, "volume_Å3_per_atom": 13.49, "magnetic_order_without_4f_moments": "none", "dimensions_of_bonding": 3, "is_polar": false, "nearest_neighbours_Å": {"Dy–O": 2.28, "Na–O": 2.31}, "neighbours": {"Na": "6 O (4 at 2.31 and 2 at 2.85 Å) [NaO₆ octahedron, uneven bonds, angles 83 to 97°]", "Dy": "6 O (2 at 2.28 and 4 at 2.31 Å) [DyO₆ octahedron, angles 83 to 97°]", "O": "3 Dy (1 at 2.28 and 2 at 2.31 Å) and 3 Na (2 at 2.31 and 1 at 2.85 Å)"}, "shortest_distances_of_other_pairs_Å": {"Na–Dy": 3.24, "Na–Na": 3.44, "Dy–Dy": 3.44}, "lowest_mixture_of_other_formulas": [{"formula": "Dy2O3", "space_group": "Ia-3", "share_of_atoms": 0.625, "formation_energy_eV_per_atom": -3.911, "structure_is_from": "the Materials Project"}, {"formula": "Na2O", "space_group": "Fm-3m", "share_of_atoms": 0.375, "formation_energy_eV_per_atom": -1.356, "structure_is_from": "the Materials Project"}], "energy_above_that_mixture_meV_per_atom": -120}, "notes_on_the_results": {"notes": ["Through its 6 O, Na shares edges with 4 Na and 8 Dy, and corners with 4 Na (Na–O–Na 166°) and 2 Dy. Through its 6 O, Dy shares edges with 8 Na and 4 Dy, and corners with 2 Na and 4 Dy (Dy–O–Dy 166°).", "Another structure of this formula, one from the Materials Project in space group C2/c, lies 2 meV per atom below the crystal, which counts as a tie, and has nearly the same volume.", "No moments survive from a start with parallel spins.", "The band gap is direct, at Γ. The valence bands are as high at the zone-boundary point k = (0, 0, 1), to within 0.01 eV. Here k is in the reciprocal axes of the conventional cell."]}, "run_times": {"relaxation_and_ground_state": ["The learned potential PET-OMat, first guess at the structure, which DFT may not use (8 atoms): 6 s on 4 vCPUs (AMD EPYC).", "Our DFT code, r²SCAN single point, 2 runs (8 atoms): 8 s (75 k-points, spin-polarised) and 8 s (400 k-points) on 4 vCPUs (Intel Xeon).", "Our DFT code, r²SCAN relaxation (8 atoms, 75 k-points, 5 steps): 16 s on 4 vCPUs (Intel Xeon).", "Our DFT code, r²SCAN single point with band energies, 3 runs (8 atoms, 75 k-points): from 5 s (bands at 11 k-points) to 8 s (bands at 60 k-points) on 4 vCPUs (Intel Xeon), summing to 20 s.", "Together these used 3.9 vCPU-minutes."]}}